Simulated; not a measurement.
{"formula": "MnIn2CrO6", "space_group": "P1", "property": "Bader charges", "method": {"name": "r²SCAN+U (U = 1.7 eV on Mn and 1 eV on Cr), with Bader's analysis of the density", "program": "our DFT code", "known_error": "In our tests on over 100 crystals, our DFT code's and VASP's mean charges of an element differed by 0.01 e in the median, and by about 0.3 e at most, in perchlorates, where our DFT code's match a calculation with all the electrons."}, "notes": ["A Bader charge is not an oxidation state: in a salt it's usually smaller, and in an alloy it also counts how the atoms share the space.", "Our own script averages the atoms' charges, and gives any maximum of the density on a bond between two like atoms of a non-metal or metalloid to those atoms.", "The remaining notes are on the crystal's structure and ground state.", "In our tests on oxides, the gap in r²SCAN with a U missed measured ones by 0.5 eV on average, and was about as often too wide as too narrow.", "r²SCAN+U can choose the wrong magnetic order, or give one to a crystal that really has none."], "structure": {"cell": {"a": 5.188, "b": 5.301, "c": 5.442, "alpha": 62.46, "beta": 89.96, "gamma": 61.66}, "sites": [["Mn", "1a", 0, 0, 0], ["In", "1a", 0.2142, 0.5642, 0.6415], ["In", "1a", 0.721, 0.5556, 0.1481], ["Cr", "1a", 0.5043, 0.9905, 0.5088], ["O", "1a", 0.1333, 0.0825, 0.2853], ["O", "1a", 0.28, 0.0823, 0.7935], ["O", "1a", 0.3966, 0.4561, 0.3122], ["O", "1a", 0.6198, 0.5124, 0.7822], ["O", "1a", 0.7875, 0.8368, 0.2892], ["O", "1a", 0.881, 0.8354, 0.7958]], "relaxed_in": "r²SCAN+U (U = 1.7 eV on Mn and 1 eV on Cr)", "starting_structure": "a calculated one from the Alexandria database"}, "values": {"mean_charges_e": {"Mn": 1.83, "In": 1.96, "Cr": 1.88, "O": -1.27}, "mean_basin_volumes_Å3": {"Mn": 8.1, "In": 11.9, "Cr": 7.8, "O": 12.1}}, "ground_state": {"method": "r²SCAN+U", "program": "our DFT code", "energy_above_hull_meV_per_atom": 63, "magnetic_order": "antiferromagnetic"}, "run_times": {"this_property": ["Our DFT code, r²SCAN+U single point with Bader charges (20 atoms, 196 k-points, spin-polarised): 59 s on 16 vCPUs (AMD EPYC)."]}}